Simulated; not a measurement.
{"formula": "K2Te", "space_group": "Fm-3m", "property": "relaxed structure and ground state", "method": {"name": "optB88-vdW", "program": "VASP 6.6.1", "in_general": "The crystal is relaxed with density functional theory in VASP, a plane-wave PAW code, using optB88-vdW, a nonlocal van der Waals functional, with spin. DFT starts from a learned potential's guess (PET-MAD or PET-OMat) where that lies near the starting structure, and from the starting structure too where the guess goes far. A few collinear magnetic orders are tried wherever a moment survives, and the relaxation keeps the starting symmetry unless such an order lowers it. All this is at 0 K, for perfectly ordered crystals, without zero-point energy, spin–orbit coupling or a Hubbard U. VASP gives the energies, forces and stresses, and our own optimiser moves the atoms and the cell, with the stress corrected for the finite cutoff.", "caveats": ["Spin–orbit coupling, which is left out, may narrow this gap. In our tests on 257 tellurides, pooled over methods from PBE and r²SCAN to hybrids and G₀W₀, it took 0.2 eV off the gap in the median, and up to 0.6."]}, "values": {"volume_Å3_per_atom": 44.57, "density_g_per_cm3": 2.56, "formation_energy_eV_per_atom": -1.113, "band_gap_eV": 2.1, "least_direct_gap_eV": 2.17, "magnetic_order": "none"}, "structure": {"cell": {"a": 8.117}, "sites": [["K", "8c", 0.25, 0.25, 0.25], ["Te", "4a", 0, 0, 0]], "relaxed_in": "optB88-vdW", "starting_structure": "a measured one from the Crystallography Open Database", "before_relaxation": {"space_group": "Fm-3m", "cell": {"a": 8.152}, "sites": [["K", "8c", 0.25, 0.25, 0.25], ["Te", "4a", 0, 0, 0]]}}, "measured": ["Measured at an unlisted temperature: a = 8.152 Å (Zintl et al., Zeitschrift für Elektrochemie und angewandte physikalische Chemie 40, 588, 1934; COD 1011377). Cells that old were often given in kX units, and so may be 0.2% too short. The relaxed volume is 1.3% smaller."], "notes_on_the_results": {"notes": ["Relaxed K₂Te: space group Fm-3m, 3 atoms in the primitive cell, 44.57 Å³ per atom, 2.56 g/cm³", "Neighbours: K has 4 Te at 3.51 Å [KTe₄ tetrahedron]. Te has 8 K at 3.51 Å [TeK₈ cube].", "Formation energy: −1.113 eV per atom, from bcc K (space group Im-3m) and trigonal Te (space group P3_121).", "Magnetism: no moments survive from a start with parallel spins.", "Band gap (optB88-vdW): 2.10 eV, indirect, from L to Γ. The least direct gap is 2.17 eV, at Γ. Spin–orbit coupling, which is left out, may narrow this gap. In our tests on 257 tellurides, pooled over methods from PBE and r²SCAN to hybrids and G₀W₀, it took 0.2 eV off the gap in the median, and up to 0.6."]}, "run_times": {"this_calculation": ["VASP, optB88-vdW single point (3 atoms, 4×4×4 k-mesh, spin-polarised, light settings): 22 s on 16 vCPUs (AMD EPYC).", "The learned potential PET-OMat, finite-difference Hessian to precondition DFT's relaxation, 2 runs (3 atoms): 9 to 13 s each on 4 vCPUs (AMD EPYC).", "VASP, optB88-vdW relaxation, 2 runs (3 atoms): 56 s (6×6×6 k-mesh, 3 steps) and 87 s (4×4×4 k-mesh, 4 steps) on 16 vCPUs (AMD EPYC).", "VASP, optB88-vdW single point with band energies (3 atoms, 4×4×4 k-mesh, bands at 44 k-points): 32 s on 16 vCPUs (AMD EPYC).", "Together these used 54 vCPU-minutes."]}}